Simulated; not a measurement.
{"formula": "Ni2Pd2Pt5", "space_group": "C2/m", "property": "magnetocrystalline anisotropy and orbital moments", "method": {"name": "r²SCAN with spin–orbit coupling, in the projected form, by second variation, summed by tetrahedra", "program": "dft", "known_error": "On 20 ferromagnetic metals in our tests, given their measured structures and orders, it had the measured easy direction for 16 and the anisotropy constant within a factor of two for 10, but another order can reverse its sign. r²SCAN has no unique form for spins that can tilt. On 60 random magnets with small cells, in the DFT code but with smearing, older PAW data and coarser k-meshes, the spin–orbit part in its multicollinear form, which we trust less, differed from the projected form's by a median of 21%, and had the other sign for 6. In the projected form, second variation came within 10% of self-consistent runs for 56 of the 58 of those that had both."}, "notes": ["The anisotropy field is 2K/M, the magnetic hardness is √(K/μ₀M²), and the bound on the energy product is for a coercivity as large as that field.", "With so heavy an element, second variation can be a third off a self-consistent result.", "The anisotropy is for 0 K, and includes the dipolar energy. We haven't tested the orbital moments against measurements.", "An element's sites are numbered as they come in the structure.", "The remaining notes are on the crystal's structure and ground state.", "r²SCAN can give a metal moments that are too large, or that the real one lacks, and can choose the wrong order."], "structure": {"cell": {"a": 11.694, "b": 3.863, "c": 6.065, "beta": 109.13}, "sites": [["Ni", "4i", 0.3334, 0, 1.0017], ["Pd", "4i", 0.2218, 0, 0.3231], ["Pt", "2a", 0, 0, 0], ["Pt", "4i", 0.1172, 0, 0.6846], ["Pt", "4i", 0.4467, 0, 0.6733]], "relaxed_in": "r²SCAN", "starting_structure": "a calculated one from the Alexandria database"}, "values": {"anisotropy_constant_MJ_per_m3": 1.57, "anisotropy_energy_meV_per_magnetic_atom": 0.63, "easy_axis": "[1 0 0.82]", "hard_axis": "[−0.06 0 1]", "direction_is_clear_of_the_k_point_error": true, "anisotropy_field_T": 12, "magnetic_hardness_parameter": 4.11, "bound_on_the_energy_product_kJ_per_m3": 23, "spin_magnetisation_T": 0.34, "orbital_moments_μB": {"spins along [1 0 0.82]": {"Ni": 0.042, "Pd": 0.009, "Pt1": 0.053, "Pt2": 0.074, "Pt3": 0.039}, "spins along b": {"Ni": 0.028, "Pd": 0.003, "Pt1": 0.078, "Pt2": 0.08, "Pt3": 0.052}}}, "ground_state": {"method": "r²SCAN", "program": "dft", "energy_above_hull_meV_per_atom": 40, "magnetic_order": "ferromagnetic"}, "notes_on_the_results": {"notes": ["Spin–orbit coupling is added to the collinear state by second variation. In r²SCAN the spin moments within atomic spheres are Ni 1.17, Pd 0.22, Pt1 0.22, Pt2 0.30, Pt3 0.20 μB.", "The easiest direction is [1 0 0.82]. Spins along b cost 0.63 meV per magnetic atom more, and along [−0.06 0 1], the hardest, 0.75. The barrier between the first two is K = 1.57 MJ/m³, to within about 0.10 from the k-points and how they are summed.", "In meV per magnetic atom, the energy along b less that along [1 0 0.82] is made of +0.55 from spin–orbit coupling in second variation with smearing, +0.08 from removing the smearing and +0.00 from the dipolar fields between the atoms (without a sample's shape). Half the change in each element's spin–orbit energy is Ni +0.07, Pd −0.19, Pt +0.88. That splits what two elements cause together equally between them, and would add up to the first part if second order were exact. Here the shares add up to +0.77, which is far from it, so they are at best a rough guide to which element causes the anisotropy.", "Orbital moments are means over a site's atoms, projected on orthogonalised (Löwdin) atomic orbitals, in second variation, and positive where parallel to the atom's spin.", "The dipolar part is summed over the spin density of the run without spin–orbit coupling. It leaves out each atom's field on itself, taking an atom to be all the points that lie nearest to it.", "In its projected form, r²SCAN sees the spin density only along the direction that is being tested, so a tilt of the spins away from that direction has no exchange field.", "By the DFT code's own check, second variation's spin–orbit part may be off even in sign, through terms of higher order in the coupling or too coarse a k-mesh.", "The finest k-mesh has 7,776 points. The directions' energies are summed on it by tetrahedra, which have no smearing but converge more slowly with the k-mesh. The density, the spin and orbital moments and the elements' shares have a Gaussian smearing of 0.1 eV. The PAW data and the cutoff, of 627 eV, are the defaults of the DFT code."]}, "run_times": {"this_property": ["r²SCAN single point (9 atoms, 288 k-points, spin-polarised): 23 s on 8 vCPUs (Intel Xeon).", "NumPy and SciPy, dipolar sum over the spin density: 2 s on 8 vCPUs (Intel Xeon).", "r²SCAN single point with force-theorem magnetic anisotropy, continued from the converged state, 2 runs (9 atoms, 288 k-points, spin-polarised): 3.4 min (2,304-point k-mesh for the non-self-consistent bands) and 8.4 min (7,776-point k-mesh for the non-self-consistent bands) on 8 vCPUs (Intel Xeon).", "Together these used 97 vCPU-minutes."]}}